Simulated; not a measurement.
{"formula": "Ca3Ag3AsP2", "space_group": "P-62m", "property": "band gap", "method": {"name": "HSE06, without phonons or spin–orbit coupling", "program": "dft", "known_error": "In our tests HSE06 closed several narrow gaps, of up to 0.3 eV, and an optical one of 0.75 eV. A zero can also be false where the real crystal has a lower symmetry."}, "caution": "The crystal's structure or ground state is in some doubt; see the notes after the results.", "structure": {"cell": {"a": 7.087, "c": 4.22}, "sites": [["Ca", "3f", 0.4159, 0, 0], ["Ag", "3g", 0.7419, 0, 0.5], ["As", "1a", 0, 0, 0], ["P", "2d", "1/3", "2/3", 0.5]], "relaxed_in": "r²SCAN", "starting_structure": "a calculated one from the Open Quantum Materials Database"}, "values": {"band_gap_eV": 0.0}, "ground_state": {"method": "r²SCAN", "program": "dft", "energy_above_hull_meV_per_atom": 0, "band_gap_eV": 0.0, "magnetic_order": "none"}, "notes_on_the_results": {"notes": ["The bands touch, cross or nearly do, so any gap is under 0.05 eV.", "The band edges aren't followed once the gap has closed, so how far the bands overlap or have crossed is unknown.", "The remaining notes are on the crystal's structure and ground state.", "The ground state's bands, in r²SCAN, touch or overlap only slightly, and that functional can close a real gap."]}, "run_times": {"this_property": ["HSE06 single point with band energies, 4 runs (9 atoms, 112 k-points): from 31 s (bands at 2 k-points) to 54 s (bands at 14 k-points) on 16 vCPUs (AMD EPYC), summing to 3.0 min."]}}